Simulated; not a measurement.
{"formula": "NiPS", "space_group": "P2_1/c", "property": "electric field gradients and quadrupole couplings", "method": {"name": "r²SCAN", "program": "our DFT code", "known_error": "In our tests on 74 crystals, none a known magnet or with a U, 83 quadrupole couplings lay typically 10% from the measured ones, but small ones can be far off, and in four salts with nearly degenerate d orbitals Fe's Mössbauer splittings were mostly 1.6 to 3 times too large."}, "notes": ["The gradients are for atoms at rest. Vzz is the tensor's principal value of largest size. A coupling is the size of eQVzz/h, for the isotope's tabulated quadrupole moment Q (Stone, IAEA, INDC(NDS)-0833, 2021).", "The gradient at Ni is less sure than the known error says. In our repeats of gradients over 0.3 × 10²¹ V/m² that passed our other checks, our DFT code's and VASP's sizes differed by over a quarter at 17 of 48 sites of Ni and 12 of 44 of Ir, against 4% of all others.", "The gradients are those of the magnetic state, whose order, uneven filling of the orbitals or slight distortion can give a site a gradient or an asymmetry that the structure's symmetry forbids. Where it makes a site's atoms differ, the largest is given. An NQR line leaves out the hyperfine field of that order, which would split it.", "The remaining notes are on the crystal's structure and ground state.", "r²SCAN can give a metal moments that are too large, or that the real one lacks, and can choose the wrong order."], "caution": "Some of these results are doubtful; see the notes after them.", "structure": {"cell": {"a": 5.715, "b": 5.553, "c": 5.702, "beta": 104.09}, "sites": [["Ni", "4e", 0.2453, 0.0054, 0.2487], ["P", "4e", 0.1481, 0.1158, 0.8494], ["S", "4e", 0.341, 0.6138, 0.1636]], "relaxed_in": "r²SCAN", "starting_structure": "a calculated one from the Alexandria database"}, "values": {"sites": {"Ni": {"Vzz_1e21_V_per_m2": -0.74, "asymmetry": 0.42, "isotope": "61Ni", "quadrupole_coupling_size_MHz": 2.91, "highest_NQR_line_MHz": 1.5}, "P": {"Vzz_1e21_V_per_m2": 7.57, "asymmetry": 0.41}, "S": {"Vzz_1e21_V_per_m2": 8.73, "asymmetry": 0.24, "Vzz_axis": "towards a neighbouring P", "isotope": "33S", "quadrupole_coupling_size_MHz": 14.6, "highest_NQR_line_MHz": 7.4}}}, "ground_state": {"method": "r²SCAN", "program": "our DFT code", "energy_above_hull_meV_per_atom": 35, "magnetic_order": "ferromagnetic"}, "notes_on_the_results": {"notes": ["By Löwdin's projections, S's p orbital along the axis of Vzz holds 1.29 electrons, and the two across it 1.61 each on average. These counts move charge from anions to cations, so they compare only between sites with like neighbours, and to about 0.03 electron. In our tests such counts followed large changes of a gradient, but not always those of about 10%.", "At Ni and P, a coarser mesh of k-points may change the gradient by up to a quarter, or by 0.04 × 10²¹ V/m² where it is small.", "The remaining notes are on the crystal's structure and ground state.", "The crystal lies 35 meV per atom above another structure of this formula, one built by analogy with a form of PdPS, in space group Pbcn."]}, "run_times": {"this_property": ["Our DFT code, r²SCAN single point with electric field gradients, 2 runs (12 atoms, spin-polarised): 96 s (490 k-points) and 2.4 min (1,078 k-points) on 16 vCPUs (Intel Xeon).", "Our DFT code, r²SCAN single point (12 atoms, 540 k-points, spin-polarised): 49 s on 16 vCPUs (AMD EPYC).", "Together these used 77 vCPU-minutes."]}}